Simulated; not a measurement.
{"material": "amorphous SiO₂/largely crystalline HfO₂ with an oxide layer of 50% Ca and 50% Y", "family": "dipole layers between amorphous silica and largely crystalline hafnia", "design": {"dopant": "Ca", "codopant": "Y", "share": 50}, "added_cations_1e14_per_cm2": {"Ca": 3.63, "Y": 3.63}, "method": "Learned potentials made this structure. NEP89 quenched the two films, and PET-MAD relaxed them, and then, with every mass set to 25 u, melted the middle of the stack at 5000 K, held it at 3200 K for 4.5 ps, cooled it to 1400 K in 9 ps and then to 100 K, and relaxed it. r²SCAN at 500 eV (PAW, Γ point, dipole correction) then relaxed it for up to 12 steps, towards 0.12 eV/Å. Atoms tagged 0 stayed where the potentials put them, and those tagged 2 moved as one body. The undoped stacks' and crystalline oxides' values were calculated beforehand in the DFT code, with the same PAW files. A threshold shift is the vacuum step of a blank, which is the same stack with a layer of HfO₂, less this stack's.", "check_against_measurements": "This method missed its check: for six elements, differences between mean shifts were 0.32 V off, where 0.25 was allowed and predicting no change gives 0.44. That supports a large change's direction, and not its size. The other quantities are unchecked. No measured shift was compared for Ca. Measured with Y alone, in other stacks: −0.14 V for 0.1 nm of its oxide, and −0.22 V for 0.7 nm (Zheng et al., IEEE Transactions on Electron Devices, 2022).", "limits": "There is no silicon channel, gate metal or fixed charge, and the layer was put at the interface by hand. The potentials have no explicit long-range electrostatics. PET-MAD's energies favour large dipoles more than r²SCAN's do, so it probably exaggerates differences between layers. The slab's free faces can set its gap. The melt's height is fixed by an assumed volume for each oxide, which the added thickness mostly repeats.", "note": "This is one small glass. Its step scatters from glass to glass by 0.6 to 1.2 V, depending on the layer, so only the mean of many is a prediction. A state's shares are as the DFT code divides it among the atoms, and another division would give other shares.", "zero_of_the_shifts": "The blank only adds HfO₂ to HfO₂, which should shift nothing, yet its vacuum step lies 0.26 ± 0.05 V from that of the stack with no layer, for an unknown cause. So the zero of these shifts is unsure by about that much, and those from the blank were mostly more negative than the measured ones.", "threshold_shift_of_all_cells_V": {"mean": -0.735, "standard_error": 0.08, "cells": 128, "mean_from_the_stack_with_no_layer": -0.47}, "r2SCAN": {"vacuum_step_hafnia_less_silica_eV": -2.315, "slab_gap_eV": 3.158, "highest_filled_state_shares": {"O": 0.94, "Si": 0.04, "Hf": 0.0, "Y": 0.0, "Ca": 0.02}, "lowest_empty_state_shares": {"O": 0.39, "Si": 0.0, "Hf": 0.61, "Y": 0.0, "Ca": 0.0}, "threshold_shift_V": 0.613, "largest_force_left_eV_per_angstrom": 0.457, "dopants": {"Ca": {"effective_coordination_number": 5.22, "oxygen_bond_angstrom": 2.352, "share_of_its_oxygens_on_Si": 0.64, "share_of_its_oxygens_on_Hf": 0.55}, "Y": {"effective_coordination_number": 5.06, "oxygen_bond_angstrom": 2.25, "share_of_its_oxygens_on_Si": 0.47, "share_of_its_oxygens_on_Hf": 0.53}}, "Si_O_Si_bridges": 38, "oxygens_on_one_Si": 20, "O_O_bonds": 0}, "structure_from_the_learned_potentials": {"cell_angstrom": [10.5, 10.5, 28.0], "elements": "O O O O O Si Si Si Si O Si Si O O O O O O O O Si Si O O Si Si O O O O Si O O Si Si O O Si O O Si Si Si Si O Si O O O O O O Si Si O O O Si O O O O O Si O O O O O Si O O Hf O Hf Hf Hf Hf O O O O O O O O O O O Hf O O O O O O O O O O O O O O Hf Hf Hf O O O O O Hf Hf Hf O O O O O Hf Hf Hf Hf Hf Hf O Hf O Hf Hf O O O O O Hf Hf O O Hf O O O O Y Ca Ca Ca Y O Ca O O Y O O O O Y O O", "tags": "011010011110010011100101011000111100001111111011100001110000000000111001221111211121211221222121121212211212212121211212122122221122111121222112111111111111111111", "positions_angstrom": [[1.5, 6.109, 8.354], [0.982, 2.603, 11.784], [9.06, 0.466, 9.501], [9.453, 1.032, 5.028], [10.204, 8.459, 12.117], [4.208, 8.184, 6.033], [9.647, 2.476, 5.822], [8.749, 6.179, 11.018], [0.899, 8.932, 11.185], [3.876, 9.594, 10.367], [7.048, 4.341, 9.309], [3.072, 6.487, 8.221], [7.533, 4.379, 7.724], [1.896, 4.988, 17.156], [8.498, 3.562, 5.409], [2.8, 2.696, 7.347], [2.153, 1.583, 9.573], [3.338, 2.464, 14.859], [4.662, 6.32, 12.052], [9.347, 2.106, 7.386], [7.524, 4.675, 6.138], [0.123, 10.247, 18.346], [7.769, 8.031, 7.466], [2.267, 8.784, 12.144], [6.704, 9.218, 7.496], [0.279, 7.105, 8.726], [9.459, 5.627, 12.406], [3.265, 4.152, 5.262], [8.193, 6.123, 5.753], [9.105, 8.671, 5.226], [1.599, 1.331, 11.058], [5.776, 2.298, 12.418], [7.821, 7.379, 11.492], [6.645, 1.909, 11.104], [9.963, 10.041, 5.539], [0.976, 9.902, 5.02], [5.645, 8.907, 6.311], [2.952, 1.328, 8.211], [6.142, 0.44, 10.582], [2.594, 5.485, 13.887], [4.505, 5.551, 10.565], [3.52, 9.835, 11.916], [2.031, 1.678, 15.518], [4.102, 6.098, 13.555], [9.684, 6.491, 9.726], [2.338, 2.895, 5.79], [8.094, 1.65, 11.813], [3.639, 6.634, 9.719], [5.918, 5.425, 9.7], [3.351, 7.867, 7.386], [0.69, 3.065, 5.658], [9.98, 10.101, 7.161], [4.397, 5.188, 5.901], [5.088, 10.251, 9.554], [5.921, 9.056, 8.898], [3.854, 4.145, 10.809], [5.934, 4.643, 5.698], [2.359, 10.478, 5.635], [3.961, 5.355, 7.469], [3.424, 9.337, 5.213], [2.252, 0.192, 7.267], [2.692, 1.472, 5.04], [4.458, 0.77, 8.475], [8.807, 7.499, 6.359], [10.143, 7.243, 7.223], [4.354, 6.725, 5.286], [0.919, 8.316, 9.668], [8.218, 4.663, 10.461], [6.624, 2.843, 9.778], [9.003, 0.622, 7.943], [7.481, 0.161, 7.513], [0.662, 0.03, 11.067], [4.066, 4.953, 22.552], [5.216, 3.202, 22.976], [8.32, 8.416, 18.909], [5.822, 3.139, 17.518], [0.434, 6.797, 17.229], [2.953, 8.269, 18.818], [10.465, 3.211, 22.98], [1.579, 10.225, 19.129], [7.049, 6.676, 19.319], [4.248, 3.256, 19.091], [2.773, 3.209, 22.927], [9.883, 4.915, 17.191], [5.536, 4.953, 21.162], [1.694, 3.25, 19.25], [1.634, 6.656, 19.287], [5.535, 8.454, 21.16], [10.462, 10.21, 22.975], [5.956, 8.683, 14.174], [8.02, 10.209, 22.926], [8.062, 8.458, 20.968], [5.536, 1.456, 21.158], [10.217, 8.87, 17.602], [2.771, 10.206, 22.923], [5.609, 9.932, 15.595], [10.214, 1.191, 17.675], [2.815, 1.461, 20.968], [4.725, 1.463, 17.446], [2.813, 8.46, 20.963], [7.142, 4.848, 17.159], [5.213, 10.205, 22.973], [5.21, 6.703, 22.975], [8.398, 3.222, 13.997], [3.029, 4.34, 15.502], [1.401, 10.211, 21.45], [3.265, 1.467, 18.833], [8.064, 4.957, 20.971], [10.461, 6.707, 22.976], [4.889, 4.85, 14.276], [8.019, 6.712, 22.926], [1.712, 0.239, 14.993], [6.654, 3.205, 21.451], [8.404, 1.505, 18.947], [1.404, 3.212, 21.452], [4.165, 9.917, 18.669], [7.076, 8.581, 17.385], [8.065, 1.46, 20.97], [6.93, 10.267, 19.372], [8.023, 3.209, 22.927], [3.146, 4.976, 18.842], [4.063, 8.454, 22.549], [9.314, 8.458, 22.554], [8.391, 5.017, 18.77], [6.65, 6.705, 21.451], [9.317, 4.957, 22.555], [2.769, 6.71, 22.919], [4.069, 1.455, 22.551], [0.031, 7.258, 15.324], [0.494, 3.247, 17.582], [6.652, 10.206, 21.45], [0.285, 8.46, 21.164], [7.293, 1.341, 17.31], [6.968, 3.176, 19.262], [4.203, 6.732, 18.815], [4.404, 4.67, 16.995], [9.317, 1.46, 22.555], [5.923, 10.303, 17.559], [0.287, 1.464, 21.164], [2.814, 4.955, 20.966], [1.399, 6.709, 21.447], [9.478, 6.768, 18.736], [6.174, 2.862, 15.526], [0.285, 4.959, 21.162], [2.219, 7.928, 17.012], [7.091, 4.691, 14.892], [5.849, 6.7, 17.314], [2.018, 8.548, 14.798], [8.318, 9.754, 11.148], [9.032, 7.56, 13.688], [9.431, 10.218, 19.471], [3.656, 3.002, 12.582], [4.737, 9.678, 12.903], [7.652, 9.61, 13.567], [9.485, 3.38, 12.156], [7.058, 6.974, 14.66], [2.927, 0.878, 11.977], [9.47, 3.24, 18.995], [1.056, 3.049, 15.507], [7.047, 1.477, 14.084], [2.189, 1.758, 17.186], [4.216, 7.466, 14.419]]}, "structure_after_r2SCAN": {"cell_angstrom": [10.5, 10.5, 28.0], "elements": "O O O O O Si Si Si Si O Si Si O O O O O O O O Si Si O O Si Si O O O O Si O O Si Si O O Si O O Si Si Si Si O Si O O O O O O Si Si O O O Si O O O O O Si O O O O O Si O O Hf O Hf Hf Hf Hf O O O O O O O O O O O Hf O O O O O O O O O O O O O O Hf Hf Hf O O O O O Hf Hf Hf O O O O O Hf Hf Hf Hf Hf Hf O Hf O Hf Hf O O O O O Hf Hf O O Hf O O O O Y Ca Ca Ca Y O Ca O O Y O O O O Y O O", "tags": "011010011110010011100101011000111100001111111011100001110000000000111001221111211121211221222121121212211212212121211212122122221122111121222112111111111111111111", "positions_angstrom": [[1.5, 6.109, 8.354], [1.07, 2.492, 11.87], [9.042, 0.446, 9.499], [9.453, 1.032, 5.028], [10.177, 8.428, 12.175], [4.208, 8.184, 6.033], [9.647, 2.476, 5.822], [8.769, 5.895, 10.898], [0.797, 8.871, 11.144], [3.798, 9.504, 10.196], [6.98, 4.232, 9.263], [3.072, 6.487, 8.221], [7.533, 4.379, 7.724], [1.261, 4.847, 16.677], [8.498, 3.562, 5.409], [2.8, 2.696, 7.347], [2.194, 1.571, 9.607], [2.822, 2.486, 14.504], [4.599, 6.415, 12.02], [9.347, 2.106, 7.386], [7.524, 4.675, 6.138], [-0.529, 10.101, 17.814], [7.769, 8.031, 7.466], [2.211, 8.612, 11.994], [6.704, 9.218, 7.496], [0.233, 7.011, 8.708], [9.359, 5.366, 12.351], [3.265, 4.152, 5.262], [8.193, 6.123, 5.753], [9.105, 8.671, 5.226], [1.629, 1.234, 11.075], [5.906, 2.432, 12.364], [7.891, 7.178, 11.262], [6.711, 1.88, 11.068], [9.963, 10.041, 5.539], [0.976, 9.902, 5.02], [5.645, 8.907, 6.311], [2.952, 1.328, 8.211], [6.038, 0.422, 10.663], [2.226, 5.837, 13.631], [4.468, 5.567, 10.565], [3.49, 9.621, 11.763], [1.497, 1.634, 14.978], [3.835, 6.174, 13.411], [9.771, 6.163, 9.665], [2.338, 2.895, 5.79], [8.127, 1.518, 11.797], [3.644, 6.657, 9.702], [5.86, 5.309, 9.714], [3.351, 7.867, 7.386], [0.69, 3.065, 5.658], [9.98, 10.101, 7.161], [4.397, 5.188, 5.901], [5.065, 10.236, 9.542], [5.974, 9.073, 8.926], [3.719, 4.222, 10.857], [5.934, 4.643, 5.698], [2.359, 10.478, 5.635], [3.961, 5.355, 7.469], [3.424, 9.337, 5.213], [2.252, 0.192, 7.267], [2.692, 1.472, 5.04], [4.458, 0.77, 8.475], [8.807, 7.499, 6.359], [10.143, 7.243, 7.223], [4.354, 6.725, 5.286], [0.713, 8.264, 9.652], [8.146, 4.461, 10.388], [6.571, 2.71, 9.674], [9.003, 0.622, 7.943], [7.481, 0.161, 7.513], [0.656, -0.031, 11.021], [3.421, 4.819, 22.024], [4.571, 3.068, 22.449], [7.612, 8.29, 18.349], [5.203, 3.054, 17.004], [-0.137, 6.682, 16.86], [2.412, 8.138, 18.337], [9.821, 3.077, 22.453], [0.919, 10.099, 18.603], [6.39, 6.588, 18.768], [3.608, 3.125, 18.628], [2.129, 3.075, 22.4], [9.272, 4.841, 16.758], [4.892, 4.819, 20.635], [1.038, 3.108, 18.73], [1.02, 6.529, 18.788], [4.891, 8.321, 20.633], [9.818, 10.076, 22.448], [5.856, 8.564, 14.131], [7.376, 10.075, 22.398], [7.418, 8.324, 20.441], [4.892, 1.322, 20.63], [9.542, 8.742, 17.05], [2.127, 10.072, 22.396], [5.366, 10.23, 15.042], [9.579, 1.056, 17.148], [2.171, 1.327, 20.44], [4.087, 1.38, 16.951], [2.169, 8.326, 20.436], [6.529, 4.717, 16.674], [4.568, 10.071, 22.445], [4.566, 6.569, 22.448], [8.187, 3.004, 14.134], [2.432, 4.381, 15.025], [0.757, 10.077, 20.922], [2.604, 1.384, 18.307], [7.42, 4.823, 20.443], [9.817, 6.574, 22.449], [4.357, 4.732, 13.988], [7.375, 6.578, 22.399], [1.24, 0.176, 14.482], [6.01, 3.071, 20.923], [7.809, 1.394, 18.444], [0.76, 3.078, 20.925], [3.525, 9.823, 18.129], [6.35, 8.452, 16.718], [7.421, 1.327, 20.442], [6.294, 10.096, 18.821], [7.378, 3.075, 22.4], [2.529, 4.831, 18.351], [3.419, 8.32, 22.021], [8.67, 8.324, 22.026], [7.768, 4.912, 18.26], [6.006, 6.571, 20.924], [8.673, 4.824, 22.027], [2.125, 6.576, 22.392], [3.424, 1.321, 22.024], [-0.324, 7.005, 14.957], [-0.162, 3.13, 17.045], [6.008, 10.072, 20.923], [-0.359, 8.326, 20.636], [6.72, 1.24, 16.81], [6.348, 3.036, 18.765], [3.6, 6.57, 18.335], [3.759, 4.556, 16.554], [8.673, 1.326, 22.028], [5.28, 10.253, 17.036], [-0.357, 1.33, 20.637], [2.17, 4.821, 20.438], [0.755, 6.575, 20.92], [8.833, 6.684, 18.308], [5.632, 2.746, 15.086], [-0.359, 4.825, 20.634], [1.633, 7.847, 16.582], [6.662, 4.483, 14.372], [5.154, 6.502, 16.711], [1.469, 8.39, 14.356], [8.217, 9.653, 11.015], [8.739, 7.383, 13.412], [8.789, 10.071, 18.947], [3.777, 2.838, 12.464], [4.732, 9.254, 12.646], [7.542, 9.387, 13.452], [9.568, 3.141, 12.482], [6.834, 6.74, 14.379], [2.966, 0.682, 11.949], [8.854, 3.119, 18.477], [0.445, 2.957, 14.856], [6.883, 1.239, 14.095], [1.537, 1.744, 16.646], [4.124, 7.349, 14.513]]}, "run_times": ["melt and quench of 2 cells with the learned potential PET-MAD, 64 runs (162 atoms): 2,284 to 5,014 s each on 4 vCPUs (AMD EPYC, Intel Xeon).", "r²SCAN relaxation, 128 runs (162 atoms): 101 to 951 s each on 16 vCPUs (AMD EPYC, Intel Xeon).", "HSE06 single point, 4 runs (162 atoms): 421 to 576 s each on 16 vCPUs (AMD EPYC)."]}